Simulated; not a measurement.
{"material": "Si₀.₁₂₅Ge₀.₈₇₅/Al₀.₃₇₅Ga₀.₆₂₅As₀.₅₆₂₅P₀.₄₃₇₅ on Ge(110)", "family": "junctions between semiconductors of different families", "design": {"substrate": "Ge", "face": "110", "first": "Si0.125Ge0.875", "second": "Al0.375Ga0.625As0.5625P0.4375"}, "junction": "Si₀.₁₂₅Ge₀.₈₇₅/Al₀.₃₇₅Ga₀.₆₂₅As₀.₅₆₂₅P₀.₄₃₇₅ on Ge(110)", "substrate": "Ge", "face": "110", "method": "VASP. Each layer is strained to the substrate's lattice and relaxed in r²SCAN+rVV10. Its band edges are HSE06's, plus the shift that spin–orbit coupling gives the valence edge in r²SCAN. A superlattice of the two, relaxed in r²SCAN, lines them up. An alloy's conduction edge is the centre of its lowest unfolded valley. Its valence edge comes from the centre of its cell's three top levels, split again by the standard three-band formula, with its parents' calculated splitting under this strain and the cell's own strength of spin–orbit coupling.", "check_against_measurements": {"summary": "Against 14 measured junctions between families, the barrier for holes missed by 0.38 eV on average and by up to 0.75. Ten have germanium or its tin alloy as one side, six of them from one laboratory, and all ten steps came out too large in size. Only two join a III–V to a II–VI, and both came out about 0.2 eV too small. The other two, with silicon and copper chloride, came out 0.6 eV too small, and silicon-rich layers were left out of these rules after that was seen. Ten were measured on (001), where the offset depends on the interface's make-up, and all were calculated on (110). Barriers for electrons missed by 0.34 on average, their changes were no better than predicting none, and the gaps weren't scored.", "properties": {"barrier for holes": {"bar": "missed, with values 0.38 eV off on average against a bar of 0.34, though its error in a change is 0.17 where predicting no change has 0.49", "least_change_taken_as_resolved": "0.65 eV"}}, "failed": {"barrier for electrons": "an error in a change of 0.34 eV, against a bar of 0.17 and 0.33 for predicting no change"}}, "limits": "The atoms are at rest and the interfaces abrupt. Each layer is taken as coherent and uniform, whether or not it could be grown so. This method's gaps are mostly too small, by up to about 0.3 eV in cubic III–V compounds, 0.5 in cubic II–VI ones and 0.9 in ZnO, so it can close a narrow gap that is really open. Real interfaces between families mix and dope each other, which is left out. Against the centre of the top levels in cells of 256 atoms, in r²SCAN without spin–orbit coupling, an alloy's valence edge was mostly within 0.04 eV, but up to 0.12 too low in alloys of very unlike anions, whose highest, partly localised level lay up to 0.18 above it. The small cell also mixes the valleys, so the conduction edge can lie 0.3 eV above the cell's lowest level, and is then uncertain by about 0.1.", "definition": "A barrier is the step in energy that a carrier meets in passing from the first layer into the second, as the mean of the superlattice's two interfaces. For electrons it is the second layer's conduction edge less the first's, and for holes the first layer's valence edge less the second's.", "barriers_eV": {"HSE06": {"electrons": 0.308, "holes": 0.859}, "HSE06 with spin–orbit coupling": {"electrons": 0.308, "holes": 0.891}}, "alignment_as_calculated": "of type I, with both carriers in the first layer, though its smaller barrier is near enough to zero for the method's error to change the type", "first_layer": {"material": "Si0.125Ge0.875", "cell": "one special quasirandom structure of 32 atoms", "unstrained_a_by_Vegards_law_A": 5.623, "mean_strain_in_plane_percent": 0.48, "strain_along_growth_axis_percent": -0.28, "mean_tensile_stress_in_plane_GPa": 0.9, "mean_bond_lengths_A": {"Ge–Ge": 2.45, "Si–Ge": 2.412, "Si–Si": 2.372}, "band_gap_eV": {"HSE06": 0.837, "HSE06 with spin–orbit coupling": 0.767}, "HSE06_valleys_above_conduction_edge_eV": {"L": [0.02, 0.0, 0.09, 0.09], "Δ": [0.16, 0.16, 0.18], "X": [0.32, 0.29, 0.28], "Γ": [0.31]}, "splitting_of_top_two_valence_bands_from_its_parents_under_this_strain_eV": 0.04, "small_cells_own_highest_level_above_the_valence_edge_eV": 0.006, "structure_before_relaxing": {"cell_A": [[7.99, 0.0, 0.0], [0.0, 11.3, 0.0], [0.0, 0.0, 7.929]], "symbols": ["Si", "Si", "Ge", "Ge", "Ge", "Ge", "Ge", "Si", "Ge", "Ge", "Ge", "Ge", "Ge", "Ge", "Ge", "Si", "Ge", "Ge", "Ge", "Ge", "Ge", "Ge", "Ge", "Ge", "Ge", "Ge", "Ge", "Ge", "Ge", "Ge", "Ge", "Ge"], "positions_A": [[0.0, 0.0, 0.991], [0.0, 1.412, 2.973], [1.998, 2.825, 2.973], [1.998, 4.238, 0.991], [0.0, 0.0, 4.956], [0.0, 1.412, 6.938], [1.998, 2.825, 6.938], [1.998, 4.238, 4.956], [0.0, 5.65, 0.991], [0.0, 7.062, 2.973], [1.998, 8.475, 2.973], [1.998, 9.888, 0.991], [0.0, 5.65, 4.956], [0.0, 7.062, 6.938], [1.998, 8.475, 6.938], [1.998, 9.888, 4.956], [3.995, 0.0, 0.991], [3.995, 1.412, 2.973], [5.993, 2.825, 2.973], [5.993, 4.238, 0.991], [3.995, 0.0, 4.956], [3.995, 1.412, 6.938], [5.993, 2.825, 6.938], [5.993, 4.238, 4.956], [3.995, 5.65, 0.991], [3.995, 7.062, 2.973], [5.993, 8.475, 2.973], [5.993, 9.888, 0.991], [3.995, 5.65, 4.956], [3.995, 7.062, 6.938], [5.993, 8.475, 6.938], [5.993, 9.888, 4.956]]}, "structure_after_relaxing": {"cell_A": [[7.99, 0.0, 0.0], [0.0, 11.3, 0.0], [0.0, 0.0, 7.93]], "symbols": ["Si", "Si", "Ge", "Ge", "Ge", "Ge", "Ge", "Si", "Ge", "Ge", "Ge", "Ge", "Ge", "Ge", "Ge", "Si", "Ge", "Ge", "Ge", "Ge", "Ge", "Ge", "Ge", "Ge", "Ge", "Ge", "Ge", "Ge", "Ge", "Ge", "Ge", "Ge"], "positions_A": [[0.005, 0.026, 1.017], [0.008, 1.393, 2.956], [1.965, 2.816, 2.996], [1.993, 4.234, 0.995], [0.028, -0.003, 4.929], [0.009, 1.393, 6.957], [1.991, 2.84, 6.915], [1.989, 4.227, 4.951], [0.005, 5.654, 0.991], [0.009, 7.066, 2.982], [1.994, 8.502, 2.997], [1.966, 9.92, 0.996], [0.028, 5.624, 4.956], [0.009, 7.066, 6.93], [1.989, 8.508, 6.917], [1.993, 9.896, 4.952], [3.99, 0.004, 0.992], [3.986, 1.416, 2.982], [6.024, 2.786, 2.974], [5.997, 4.233, 0.995], [3.967, -0.025, 4.956], [3.985, 1.416, 6.931], [5.997, 2.809, 6.938], [6.002, 4.227, 4.952], [3.99, 5.648, 0.995], [3.986, 7.071, 2.978], [5.997, 8.472, 2.975], [6.024, 9.919, 0.996], [3.968, 5.618, 4.952], [3.986, 7.072, 6.934], [6.002, 8.478, 6.939], [5.997, 9.896, 4.953]]}}, "second_layer": {"material": "Al0.375Ga0.625As0.5625P0.4375", "cell": "one special quasirandom structure of 32 atoms", "unstrained_a_by_Vegards_law_A": 5.564, "mean_strain_in_plane_percent": 1.55, "strain_along_growth_axis_percent": -0.81, "mean_tensile_stress_in_plane_GPa": 2.7, "mean_bond_lengths_A": {"Al–As": 2.46, "Al–P": 2.387, "Ga–As": 2.457, "Ga–P": 2.393}, "band_gap_eV": {"HSE06": 2.005, "HSE06 with spin–orbit coupling": 1.966}, "HSE06_valleys_above_conduction_edge_eV": {"X": [0.0, 0.0, 0.01], "Δ": [0.05, 0.04, 0.07], "L": [0.08, 0.1, 0.31, 0.34], "Γ": [0.1]}, "splitting_of_top_two_valence_bands_from_its_parents_under_this_strain_eV": 0.135, "small_cells_own_highest_level_above_the_valence_edge_eV": 0.035, "structure_before_relaxing": {"cell_A": [[7.99, 0.0, 0.0], [0.0, 11.3, 0.0], [0.0, 0.0, 7.797]], "symbols": ["Al", "As", "Al", "As", "Ga", "P", "Ga", "As", "Al", "P", "Ga", "As", "Al", "P", "Ga", "As", "Ga", "As", "Al", "P", "Ga", "As", "Ga", "P", "Al", "As", "Ga", "As", "Ga", "P", "Ga", "P"], "positions_A": [[0.0, 0.0, 0.975], [0.0, 1.412, 2.924], [1.998, 2.825, 2.924], [1.998, 4.238, 0.975], [0.0, 0.0, 4.873], [0.0, 1.412, 6.822], [1.998, 2.825, 6.822], [1.998, 4.238, 4.873], [0.0, 5.65, 0.975], [0.0, 7.062, 2.924], [1.998, 8.475, 2.924], [1.998, 9.888, 0.975], [0.0, 5.65, 4.873], [0.0, 7.062, 6.822], [1.998, 8.475, 6.822], [1.998, 9.888, 4.873], [3.995, 0.0, 0.975], [3.995, 1.412, 2.924], [5.993, 2.825, 2.924], [5.993, 4.238, 0.975], [3.995, 0.0, 4.873], [3.995, 1.412, 6.822], [5.993, 2.825, 6.822], [5.993, 4.238, 4.873], [3.995, 5.65, 0.975], [3.995, 7.062, 2.924], [5.993, 8.475, 2.924], [5.993, 9.888, 0.975], [3.995, 5.65, 4.873], [3.995, 7.062, 6.822], [5.993, 8.475, 6.822], [5.993, 9.888, 4.873]]}, "structure_after_relaxing": {"cell_A": [[7.99, 0.0, 0.0], [0.0, 11.3, 0.0], [0.0, 0.0, 7.805]], "symbols": ["Al", "As", "Al", "As", "Ga", "P", "Ga", "As", "Al", "P", "Ga", "As", "Al", "P", "Ga", "As", "Ga", "As", "Al", "P", "Ga", "As", "Ga", "P", "Al", "As", "Ga", "As", "Ga", "P", "Ga", "P"], "positions_A": [[-0.01, 0.028, 0.928], [-0.023, 1.432, 2.937], [1.999, 2.821, 2.934], [1.984, 4.275, 0.965], [-0.052, -0.011, 4.931], [-0.023, 1.433, 6.823], [1.947, 2.787, 6.819], [1.984, 4.276, 4.887], [-0.052, 5.69, 0.97], [-0.025, 7.057, 2.934], [1.946, 8.42, 2.931], [1.979, 9.87, 0.959], [-0.046, 5.684, 4.885], [-0.022, 7.061, 6.823], [1.999, 8.376, 6.825], [1.984, 9.873, 4.894], [4.002, -0.027, 0.975], [4.02, 1.43, 2.936], [5.995, 2.908, 2.929], [6.009, 4.269, 0.961], [4.049, -0.06, 4.88], [4.013, 1.428, 6.822], [6.04, 2.862, 6.826], [6.009, 4.27, 4.892], [4.049, 5.639, 0.922], [4.016, 7.058, 2.931], [6.041, 8.478, 2.972], [6.009, 9.873, 0.961], [4.043, 5.636, 4.93], [4.019, 7.059, 6.823], [5.993, 8.433, 6.786], [6.009, 9.871, 4.894]]}}, "superlattice_before_relaxing": {"cell_A": [[7.99, 0.0, 0.0], [0.0, 11.3, 0.0], [0.0, 0.0, 31.47]], "symbols": ["Si", "Si", "Ge", "Ge", "Ge", "Ge", "Ge", "Si", "Ge", "Ge", "Ge", "Ge", "Ge", "Ge", "Ge", "Si", "Ge", "Ge", "Ge", "Ge", "Ge", "Ge", "Ge", "Ge", "Ge", "Ge", "Ge", "Ge", "Ge", "Ge", "Ge", "Ge", "Si", "Si", "Ge", "Ge", "Ge", "Ge", "Ge", "Si", "Ge", "Ge", "Ge", "Ge", "Ge", "Ge", "Ge", "Si", "Ge", "Ge", "Ge", "Ge", "Ge", "Ge", "Ge", "Ge", "Ge", "Ge", "Ge", "Ge", "Ge", "Ge", "Ge", "Ge", "Al", "As", "Al", "As", "Ga", "P", "Ga", "As", "Al", "P", "Ga", "As", "Al", "P", "Ga", "As", "Ga", "As", "Al", "P", "Ga", "As", "Ga", "P", "Al", "As", "Ga", "As", "Ga", "P", "Ga", "P", "Al", "As", "Al", "As", "Ga", "P", "Ga", "As", "Al", "P", "Ga", "As", "Al", "P", "Ga", "As", "Ga", "As", "Al", "P", "Ga", "As", "Ga", "P", "Al", "As", "Ga", "As", "Ga", "P", "Ga", "P"], "positions_A": [[0.005, 0.026, 1.017], [0.008, 1.393, 2.956], [1.965, 2.816, 2.996], [1.993, 4.234, 0.995], [0.028, 11.297, 4.929], [0.009, 1.393, 6.957], [1.991, 2.84, 6.915], [1.989, 4.227, 4.951], [0.005, 5.654, 0.991], [0.009, 7.066, 2.982], [1.994, 8.502, 2.997], [1.966, 9.92, 0.996], [0.028, 5.624, 4.956], [0.009, 7.066, 6.93], [1.989, 8.508, 6.917], [1.993, 9.896, 4.952], [3.99, 0.004, 0.992], [3.986, 1.416, 2.982], [6.024, 2.786, 2.974], [5.997, 4.233, 0.995], [3.967, 11.275, 4.956], [3.985, 1.416, 6.931], [5.997, 2.809, 6.938], [6.002, 4.227, 4.952], [3.99, 5.648, 0.995], [3.986, 7.071, 2.978], [5.997, 8.472, 2.975], [6.024, 9.919, 0.996], [3.968, 5.618, 4.952], [3.986, 7.072, 6.934], [6.002, 8.478, 6.939], [5.997, 9.896, 4.953], [0.005, 0.026, 8.947], [0.008, 1.393, 10.886], [1.965, 2.816, 10.926], [1.993, 4.234, 8.925], [0.028, 11.297, 12.859], [0.009, 1.393, 14.887], [1.991, 2.84, 14.845], [1.989, 4.227, 12.881], [0.005, 5.654, 8.921], [0.009, 7.066, 10.912], [1.994, 8.502, 10.927], [1.966, 9.92, 8.926], [0.028, 5.624, 12.886], [0.009, 7.066, 14.86], [1.989, 8.508, 14.847], [1.993, 9.896, 12.882], [3.99, 0.004, 8.922], [3.986, 1.416, 10.912], [6.024, 2.786, 10.904], [5.997, 4.233, 8.925], [3.967, 11.275, 12.886], [3.985, 1.416, 14.861], [5.997, 2.809, 14.868], [6.002, 4.227, 12.882], [3.99, 5.648, 8.925], [3.986, 7.071, 10.908], [5.997, 8.472, 10.905], [6.024, 9.919, 8.926], [3.968, 5.618, 12.882], [3.986, 7.072, 14.864], [6.002, 8.478, 14.869], [5.997, 9.896, 12.883], [7.981, 0.028, 16.788], [7.967, 1.432, 18.797], [1.999, 2.821, 18.794], [1.984, 4.275, 16.825], [7.939, 11.289, 20.791], [7.967, 1.433, 22.683], [1.947, 2.787, 22.679], [1.984, 4.276, 20.747], [7.938, 5.69, 16.83], [7.965, 7.057, 18.794], [1.946, 8.42, 18.791], [1.979, 9.87, 16.819], [7.944, 5.684, 20.745], [7.968, 7.061, 22.683], [1.999, 8.376, 22.685], [1.984, 9.873, 20.753], [4.002, 11.273, 16.835], [4.02, 1.43, 18.796], [5.995, 2.908, 18.789], [6.009, 4.269, 16.821], [4.049, 11.24, 20.74], [4.013, 1.428, 22.682], [6.04, 2.862, 22.686], [6.009, 4.27, 20.752], [4.049, 5.639, 16.782], [4.016, 7.058, 18.791], [6.041, 8.478, 18.832], [6.009, 9.873, 16.821], [4.043, 5.636, 20.79], [4.019, 7.059, 22.683], [5.993, 8.433, 22.646], [6.009, 9.871, 20.754], [7.981, 0.028, 24.593], [7.967, 1.432, 26.602], [1.999, 2.821, 26.599], [1.984, 4.275, 24.63], [7.939, 11.289, 28.596], [7.967, 1.433, 30.488], [1.947, 2.787, 30.484], [1.984, 4.276, 28.552], [7.938, 5.69, 24.635], [7.965, 7.057, 26.599], [1.946, 8.42, 26.596], [1.979, 9.87, 24.625], [7.944, 5.684, 28.55], [7.968, 7.061, 30.489], [1.999, 8.376, 30.49], [1.984, 9.873, 28.559], [4.002, 11.273, 24.64], [4.02, 1.43, 26.601], [5.995, 2.908, 26.594], [6.009, 4.269, 24.626], [4.049, 11.24, 28.545], [4.013, 1.428, 30.487], [6.04, 2.862, 30.491], [6.009, 4.27, 28.557], [4.049, 5.639, 24.587], [4.016, 7.058, 26.596], [6.041, 8.478, 26.637], [6.009, 9.873, 24.626], [4.043, 5.636, 28.595], [4.019, 7.059, 30.488], [5.993, 8.433, 30.451], [6.009, 9.871, 28.56]]}, "superlattice_after_relaxing": {"cell_A": [[7.99, 0.0, 0.0], [0.0, 11.3, 0.0], [0.0, 0.0, 31.47]], "symbols": ["Si", "Si", "Ge", "Ge", "Ge", "Ge", "Ge", "Si", "Ge", "Ge", "Ge", "Ge", "Ge", "Ge", "Ge", "Si", "Ge", "Ge", "Ge", "Ge", "Ge", "Ge", "Ge", "Ge", "Ge", "Ge", "Ge", "Ge", "Ge", "Ge", "Ge", "Ge", "Si", "Si", "Ge", "Ge", "Ge", "Ge", "Ge", "Si", "Ge", "Ge", "Ge", "Ge", "Ge", "Ge", "Ge", "Si", "Ge", "Ge", "Ge", "Ge", "Ge", "Ge", "Ge", "Ge", "Ge", "Ge", "Ge", "Ge", "Ge", "Ge", "Ge", "Ge", "Al", "As", "Al", "As", "Ga", "P", "Ga", "As", "Al", "P", "Ga", "As", "Al", "P", "Ga", "As", "Ga", "As", "Al", "P", "Ga", "As", "Ga", "P", "Al", "As", "Ga", "As", "Ga", "P", "Ga", "P", "Al", "As", "Al", "As", "Ga", "P", "Ga", "As", "Al", "P", "Ga", "As", "Al", "P", "Ga", "As", "Ga", "As", "Al", "P", "Ga", "As", "Ga", "P", "Al", "As", "Ga", "As", "Ga", "P", "Ga", "P"], "positions_A": [[-0.001, 0.085, 0.983], [0.012, 1.482, 2.913], [1.962, 2.917, 2.993], [1.985, 4.265, 0.951], [0.027, 11.383, 4.889], [0.008, 1.479, 6.921], [1.992, 2.926, 6.908], [1.99, 4.31, 4.948], [0.001, 5.71, 0.966], [0.013, 7.157, 2.947], [1.989, 8.604, 2.999], [1.951, 9.942, 0.954], [0.028, 5.704, 4.921], [0.007, 7.149, 6.899], [1.987, 8.594, 6.908], [1.992, 9.984, 4.952], [3.995, 0.012, 1.015], [3.982, 1.506, 2.952], [6.026, 2.876, 2.954], [6.006, 4.272, 0.942], [3.967, 11.364, 4.931], [3.986, 1.503, 6.909], [5.998, 2.899, 6.932], [6.0, 4.308, 4.938], [3.995, 5.686, 0.972], [3.981, 7.162, 2.935], [6.0, 8.56, 2.963], [6.038, 9.949, 0.955], [3.966, 5.703, 4.912], [3.986, 7.157, 6.899], [6.001, 8.564, 6.926], [5.996, 9.98, 4.94], [0.004, 0.114, 8.91], [0.009, 1.476, 10.845], [1.964, 2.898, 10.913], [1.993, 4.322, 8.915], [0.026, 11.402, 12.821], [0.012, 1.451, 14.869], [1.992, 2.884, 14.781], [1.992, 4.326, 12.856], [0.005, 5.744, 8.9], [0.009, 7.152, 10.897], [1.992, 8.594, 10.923], [1.964, 10.006, 8.917], [0.028, 5.718, 12.876], [0.007, 7.079, 14.904], [1.994, 8.508, 14.778], [1.992, 9.995, 12.879], [3.99, 0.088, 8.899], [3.986, 1.5, 10.887], [6.025, 2.868, 10.91], [5.997, 4.321, 8.926], [3.97, 11.376, 12.87], [3.985, 1.459, 14.885], [6.0, 2.871, 14.866], [5.997, 4.325, 12.888], [3.99, 5.737, 8.894], [3.986, 7.163, 10.874], [5.998, 8.562, 10.898], [6.026, 10.005, 8.914], [3.966, 5.714, 12.842], [3.988, 7.076, 14.872], [5.995, 8.48, 14.794], [5.999, 9.996, 12.877], [7.991, -0.042, 16.828], [7.962, 1.345, 18.843], [2.0, 2.714, 18.81], [1.99, 4.207, 16.857], [7.938, 11.204, 20.829], [7.967, 1.351, 22.717], [1.946, 2.706, 22.685], [1.982, 4.196, 20.749], [7.94, 5.616, 16.891], [7.961, 6.976, 18.846], [1.95, 8.32, 18.795], [1.997, 9.825, 16.849], [7.943, 5.603, 20.786], [7.97, 6.981, 22.715], [1.999, 8.296, 22.694], [1.983, 9.789, 20.755], [3.995, 11.269, 16.809], [4.024, 1.342, 18.83], [5.991, 2.814, 18.819], [6.001, 4.195, 16.861], [4.049, 11.153, 20.766], [4.012, 1.348, 22.7], [6.039, 2.78, 22.698], [6.01, 4.191, 20.77], [4.046, 5.577, 16.833], [4.021, 6.973, 18.843], [6.037, 8.394, 18.845], [5.993, 9.832, 16.847], [4.043, 5.553, 20.832], [4.018, 6.978, 22.72], [5.993, 8.35, 22.667], [6.009, 9.787, 20.772], [7.983, -0.048, 24.63], [7.968, 1.358, 26.643], [1.998, 2.746, 26.614], [1.984, 4.19, 24.639], [7.942, 11.184, 28.623], [7.974, 1.337, 30.525], [1.944, 2.735, 30.529], [1.981, 4.197, 28.568], [7.94, 5.604, 24.656], [7.966, 6.976, 26.611], [1.947, 8.334, 26.597], [1.98, 9.793, 24.632], [7.945, 5.602, 28.557], [7.975, 7.027, 30.469], [1.992, 8.368, 30.545], [1.987, 9.784, 28.552], [4.0, 11.198, 24.66], [4.02, 1.357, 26.62], [5.995, 2.831, 26.59], [6.009, 4.189, 24.63], [4.048, 11.141, 28.546], [4.011, 1.371, 30.458], [6.046, 2.795, 30.476], [6.012, 4.192, 28.539], [4.047, 5.554, 24.617], [4.017, 6.975, 26.623], [6.042, 8.392, 26.638], [6.009, 9.8, 24.638], [4.043, 5.557, 28.628], [4.012, 7.031, 30.5], [6.001, 8.425, 30.51], [6.009, 9.78, 28.555]]}, "run_times": ["r²SCAN+rVV10 relaxation of a strained layer in VASP, 2 runs (32 atoms): 1,085 to 2,198 s each on 16 vCPUs (Intel Xeon).", "r²SCAN and HSE06 levels of a strained layer in VASP, 2 runs (32 atoms): 871 to 4,660 s each on 16 vCPUs (AMD EPYC).", "r²SCAN levels of a strained layer, without and with spin–orbit coupling, in VASP, 2 runs (32 atoms): 654 to 1,088 s each on 16 vCPUs (AMD EPYC).", "r²SCAN relaxation of the superlattice in VASP (128 atoms): 2,168 s on 60 vCPUs (Intel Xeon)."]}